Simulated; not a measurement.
{"formula": "CoPTe", "space_group": "Pmn2_1", "property": "dielectric response", "method": {"name": "r²SCAN perturbation theory, at 0 K", "program": "dft", "known_error": "In our tests against measurements, in r²SCAN, electronic permittivities were typically 5% off (81 crystals)."}, "notes": ["HSE06, or a U, can also open a gap in a crystal that is really a metal, and an insulator's response then doesn't apply to it.", "The remaining notes are on the crystal's structure and ground state.", "The ground state's two gaps alone don't show whether spin–orbit coupling has inverted the bands."], "caution": "The crystal's structure or ground state is in some doubt; see the notes after the results.", "structure": {"cell": {"a": 3.65, "b": 4.8, "c": 5.838}, "sites": [["Co", "2a", 0, 0.2837, 0], ["P", "2a", 0, 0.4691, 0.3599], ["Te", "2a", 0, 0.0434, 0.6203]], "relaxed_in": "r²SCAN", "starting_structure": "a guess, made by putting other elements into a known structure and scaling its cell"}, "values": {"static_permittivity": null, "electronic_permittivity": null, "ionic_permittivity": null, "refractive_index": null, "principal_refractive_indices": null, "birefringence": null, "reflectance_below_the_gap": null, "electronic_polarisability_Å3_per_formula_unit": null, "static_permittivity_tensor": null, "electronic_permittivity_tensor": null, "born_charges_e": null, "infrared_active_frequencies_cm-1": null, "permittivity_that_each_adds": null, "other_optical_frequencies_cm-1": null, "highest_polar_longitudinal_frequency_cm-1": null}, "ground_state": {"method": "r²SCAN", "program": "dft", "energy_above_hull_meV_per_atom": 103, "magnetic_order": "none"}, "notes_on_the_results": {"notes": ["No permittivity is given. In r²SCAN the crystal has no gap, so it screens a steady field completely.", "The crystal has no gap in r²SCAN, and a separate run found one of 0.11 eV in HSE06. If this gap lies between the filled and the empty d levels of Co, HSE06 may overstate it, since in pyrite it sets such levels over 1 eV farther apart than GW does (Zhang and Jiang, 2021, Front. Chem. 9, 747972). Band gap in HSE06, with spin–orbit coupling: 0.06 eV, against 0.11 eV without it. With it the least direct gap is 0.81 eV.", "The remaining notes are on the crystal's structure and ground state.", "Another structure of this formula, one built by analogy with a form of CoPSe, in space group Pbca, lies 48 meV per atom below the crystal."]}}